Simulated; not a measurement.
{"formula": "Ca2Y2Pt3", "space_group": "R-3m", "property": "relaxed structure and formation energy", "method": {"name": "r²SCAN", "program": "our DFT code", "known_error": "On alloys and other crystals with few anions or none in our tests, it missed measured formation enthalpies by 0.05 eV per atom and volumes by 1.5% on average. Its competing phases and elements may have used any of our builds. Put on one zero, their energies agreed within 0.13 meV per atom in nine of ten, but about one magnetic run in fifty ended in another state."}, "notes": ["A learned potential took the relaxation's first steps, and DFT finished it. No distortion of lower symmetry was looked for, except any that an order of spins or orbitals brings, so the crystal may be unstable against one.", "The values with spin–orbit coupling rest on a further run, with no atom moved. All the others leave it out. In our tests on six compounds, our DFT code and VASP differed by 0.01 eV per atom on average in the coupling's effect on the formation energy.", "The hull is built from a list of measured and predicted phases of these elements, in the same method. Most of those were relaxed by a learned potential and then loosely by DFT, which in a few left the potential's cell as it was.", "In our tests the cohesive energies of 22 transition metals missed by 0.4 eV per atom on average, and a compound carries its elements' errors in proportion.", "The states at the Fermi level are averaged over about 0.1 eV.", "A label such as Pt1 counts that element's sites, in the structure's order.", "The formation energy is relative to fcc Ca, hcp Y (ferromagnetic in r²SCAN, unlike the real metal; the moments lower that metal by about 40 meV per Y atom) and fcc Pt.", "Our list of phases has no other structure of this formula, so none was compared."], "structure": {"cell": {"a": 4.862, "c": 24.273}, "sites": [["Ca", "6c", 0, 0, 0.1268], ["Y", "6c", 0, 0, 0.3765], ["Pt", "3a", 0, 0, 0], ["Pt", "6c", 0, 0, 0.2555]], "relaxed_in": "r²SCAN", "before_relaxation": {"source": "a calculated one from the Alexandria database", "space_group": "R-3m", "cell": {"a": 4.895, "c": 24.391}, "sites": [["Ca", "6c", 0, 0, 0.1266], ["Y", "6c", 0, 0, 0.3763], ["Pt", "3a", 0, 0, 0], ["Pt", "6c", 0, 0, 0.2554]]}}, "values": {"formation_energy_eV_per_atom": -1.073, "energy_above_hull_meV_per_atom": 50, "cohesive_energy_eV_per_atom": 5.28, "band_gap_eV": 0.0, "states_at_fermi_level_per_eV_per_atom": 0.65, "unenhanced_sommerfeld_coefficient_mJ_per_K2_per_mol_of_atoms": 1.54, "density_g_per_cm3": 8.45, "volume_Å3_per_atom": 23.66, "magnetic_order": "none", "formation_energy_with_spin_orbit_eV_per_atom": -1.042, "band_gap_with_spin_orbit_eV": 0.0, "states_at_fermi_level_with_spin_orbit_per_eV_per_atom": 0.64, "dimensions_of_bonding": 3, "is_polar": false, "nearest_neighbours_Å": {"Y–Pt": 2.93, "Ca–Pt": 3.05}, "neighbours": {"Ca": "5 Pt (3 at 3.05, 1 at 3.08 and 1 at 3.12 Å), 3 Ca at 3.41 Å and 3 Y at 3.46 Å", "Y": "7 Pt (3 at 2.93, 1 at 2.94 and 3 at 3.00 Å), 3 Ca at 3.46 Å and 3 Y at 3.50 Å", "Pt1": "6 Y at 3.00 Å, 2 Ca at 3.08 Å and 6 Pt at 3.38 Å", "Pt2": "4 Y (3 at 2.93 and 1 at 2.94 Å), 4 Ca (3 at 3.05 and 1 at 3.12 Å) and 3 Pt at 3.38 Å"}, "lowest_mixture_of_other_formulas": [{"formula": "YPt", "space_group": "Pnma", "share_of_atoms": 0.571, "formation_energy_eV_per_atom": -1.351, "structure_is_from": "the Materials Project"}, {"formula": "Ca7Pt3", "space_group": "Pnma", "share_of_atoms": 0.286, "formation_energy_eV_per_atom": -0.769, "structure_is_by_analogy": true}, {"formula": "Ca3Pt2", "space_group": "R-3", "share_of_atoms": 0.143, "formation_energy_eV_per_atom": -0.911, "structure_is_from": "the Materials Project"}], "energy_above_that_mixture_meV_per_atom": 50}, "notes_on_the_results": {"notes": ["No lower state came from starting with parallel or opposed spins."]}, "run_times": {"relaxation_and_ground_state": ["The learned potential PET-MAD, first guess at the structure, which DFT may not use (7 atoms): 12 s on 4 vCPUs (AMD EPYC).", "Our DFT code, r²SCAN single point, 10 runs: from 8 s (7 atoms, 64 k-points, spin-polarised) to 25 s (14 atoms, 121 k-points, spin-polarised, light settings) on 4 vCPUs (AMD EPYC), summing to 2.4 min.", "Our DFT code, r²SCAN single point, 2 runs (14 atoms, 128 k-points, spin-polarised, light settings): 14 to 19 s each on 16 vCPUs (AMD EPYC).", "Our DFT code, r²SCAN relaxation (7 atoms, 256 k-points, 4 steps): 15 s on 4 vCPUs (AMD EPYC).", "Our DFT code, r²SCAN relaxation (7 atoms, 500 k-points, 4 steps): 7 s on 16 vCPUs (AMD EPYC).", "Our DFT code, r²SCAN single point with band energies (7 atoms, 256 k-points, bands at 154 k-points): 15 s on 4 vCPUs (AMD EPYC).", "Our DFT code, r²SCAN single point with density of states (7 atoms, 108 k-points, 864-point k-mesh for the density of states): 16 s on 4 vCPUs (AMD EPYC).", "Our DFT code, r²SCAN+SOC single point with density of states (7 atoms, 108 k-points, 864-point k-mesh for the density of states): 15 s on 16 vCPUs (AMD EPYC).", "Together these used 28 vCPU-minutes."]}}